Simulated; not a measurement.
{"formula": "Sc6Ge2AsSe3", "space_group": "C2/m", "property": "optical response and colour of a metal", "method": {"name": "r²SCAN", "program": "dft", "known_error": "In our tests on 21 metals, its reflectance near 633 nm missed the measured one by 4 percentage points in the median, but by 19 to 28 in copper, TiN and AuAl₂, and in an earlier test by 38 in VN."}, "notes": ["The spectrum is that of independent particles, without local fields or spin–orbit coupling. The free electrons' damping isn't calculated, but taken as 0.1 eV. The transitions between bands are smeared by 0.1 eV, and their lifetimes, which would smooth peaks and dips, are left out.", "A reflectance is a flat surface's at normal incidence, and the colour is that of its mirror reflection in daylight. They and ε are means over polarisations. The film is free-standing and has that mean ε, and the sunlight is AM1.5G. The sphere is far smaller than the wavelength, and a value for a range is a mean over photon energy.", "The lowest plasmon is taken as the first energy at which ε₁ rises through zero with an ε₂ under 2, or under 5 if that zero is sharp. The strongest peak of energy loss can lie far higher. Over 8 eV ε₁ often grazes zero, so the plasmon can be many eV wide, and another zero could have counted. Its energy hasn't been tested against measurement."], "values": {"unscreened_plasma_energy_of_free_electrons_eV": 3.25, "least_unscreened_plasma_energy_over_polarisations_eV": 3.1, "polarisation_of_plasmon_and_onset": "none, as they are those of the mean ε", "lowest_plasmon_eV": 17.6, "interband_onset_eV": null, "reflectance_percent": {"450 nm": 36, "550 nm": 39, "633 nm": 43, "650 nm": 43}, "permittivity_at_633_nm": {"ε1": 5.3, "ε2": 14}, "interband_ε2": {"0.5 eV": 1.1, "0.75 eV": 3.6, "1 eV": 8.1, "1.25 eV": 11, "1.5 eV": 13, "2 eV": 13, "3 eV": 10, "5 eV": 8.4}, "colour_CIELAB": {"L*": 69, "a*": 3, "b*": 4, "C*": 5}, "sunlight_absorbed_by_an_opaque_piece_percent": 59, "daylight_through_a_10_nm_film_percent": 37, "width_of_hyperbolic_range_eV": 0.0, "absorption_of_a_small_sphere_in_water_um2_per_um3": {"400 to 700 nm": 15, "700 to 1350 nm": 5.2}, "mean_interband_ε2_from_800_to_2500_nm": 7.7}, "structure": {"cell": {"a": 16.975, "b": 3.874, "c": 7.8, "beta": 103.76}, "sites": [["Sc", "4i", 0.1645, 0, 0.0936], ["Sc", "4i", 0.1695, 0, 0.5757], ["Sc", "4i", 0.4952, 0, 0.7558], ["Ge", "4i", 0.3333, 0, 0.6667], ["As", "2a", 0, 0, 0], ["Se", "2c", 0, 0, 0.5], ["Se", "4i", 0.3345, 0, 0.1658]], "relaxed_in": "r²SCAN", "starting_structure": "a calculated one from the Alexandria database"}, "ground_state": {"method": "r²SCAN", "program": "dft", "energy_above_hull_meV_per_atom": 0, "magnetic_order": "none"}, "notes_on_the_results": {"notes": ["The free electrons' plasma energy is 3.25 eV (3.4 along b, 3.3 at 42° from c and 3.1 at 29° from a). The mean ε₁ first rises through zero at 0.72 eV, but with an ε₂ of 5.9 that is too damped to count as a plasmon. The lowest zero that is sharp, or has little loss, is the plasmon at 17.60 eV.", "Up to 8 eV, the mean ε₂ of the transitions between bands has local peaks of 15 at 1.8 eV and 8.6 at 5.1 eV. It is already over 1 at 0.3 eV, the lowest energy that is looked at, so no onset is given. A clear window, in which it stays under 1 just above the plasmon, is looked for only where the plasmon lies under 5 eV.", "At 633 nm, depending on the polarisation, the reflectance runs from 41 to 45%, a contrast of 4 points.", "Between 0.5 and 5 eV, a small sphere of it in water absorbs with its most prominent peak at 0.68 eV, where its cross-section for each volume is 13 μm² per μm³ and ε is −3.2 + 3.9i for the polarisation that absorbs most. By 5 eV that cross-section has risen further, to 43. The sphere's plasmon needs ε₁ near −3.5 and a small ε₂.", "From 5.49 eV to 6.57 eV, ε₁ is negative for one polarisation and positive for another, and that is the widest of several such stretches. But to count as hyperbolic it has to be larger in size than ε₂ in both, and no such range is 0.05 eV wide. Within that stretch it comes nearest at 5.87 eV, where ε is −1.1 + 7.8i along b and 0.93 + 6.8i at 35° from a."]}, "run_times": {"this_property": ["r²SCAN single point with independent-particle optics (12 atoms, 288 k-points, 144-point k-mesh for the optics, 182 bands, k·p interpolation between the k-points): 84 s on 16 vCPUs (AMD EPYC)."]}}